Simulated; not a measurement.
{"formula": "Ti6Ga2O", "space_group": "Fm-3m", "property": "Raman spectrum", "method": {"name": "harmonic modes at Γ, from force constants and Raman tensors by perturbation theory in r²SCAN, with Placzek's formula for a powder's areas at 532 nm and 300 K, off resonance", "program": "The DFT code, with our own scripts for the modes, their symmetries and their areas", "known_error": "In our tests on 40 insulators, half of 110 measured Raman lines were met within 1.4%, and nine in ten within 7%."}, "notes": ["Strongest means of largest area. Widths aren't calculated, and a narrow line may stand taller.", "Only a few kinds of bond are examined in naming a mode's motion, so it may also stretch others.", "The remaining notes are on the crystal's structure and ground state.", "In an intermetallic compound, boride, carbide or silicide of a transition metal, the gap in r²SCAN can be too wide as well as too narrow."], "caution": "Some of these results are doubtful; see the notes after them.", "structure": {"cell": {"a": 8.091}, "sites": [["Ti", "24e", 0.2597, 0, 0], ["Ga", "8c", 0.25, 0.25, 0.25], ["O", "4a", 0, 0, 0]], "relaxed_in": "r²SCAN", "starting_structure": "a calculated one from the Alexandria database"}, "values": {"lines_allowed_by_symmetry": 4, "strongest_line_cm-1": null, "strongest_line_percent_of_area": null, "strongest_line_efficiency_1e-9_per_cm_per_sr": null, "total_efficiency_1e-9_per_cm_per_sr": null, "lines": [{"frequency_cm-1": 157, "symmetry": "T2g", "area_percent_of_strongest": null, "kinetic_energy_and_motion": "Ga 87%"}, {"frequency_cm-1": 250, "symmetry": "Eg", "area_percent_of_strongest": null, "kinetic_energy_and_motion": "Ti 100%; stretches Ti–O antisymmetrically"}, {"frequency_cm-1": 270, "symmetry": "T2g", "area_percent_of_strongest": null, "kinetic_energy_and_motion": "Ti 87%; bends Ti₆O groups"}, {"frequency_cm-1": 358, "symmetry": "A1g", "area_percent_of_strongest": null, "kinetic_energy_and_motion": "Ti 100%; stretches Ti–O symmetrically"}], "optical_modes_by_where_symmetry_allows_them": {"Raman": "A1g + Eg + 2T2g", "infrared": "3T1u", "neither Raman nor infrared": "T1g + T2u"}, "mean_electronic_permittivity": null}, "ground_state": {"method": "r²SCAN", "program": "dft", "energy_above_hull_meV_per_atom": 27, "magnetic_order": "none"}, "notes_on_the_results": {"notes": ["In r²SCAN the crystal has almost no gap, so any laser would be in resonance.", "In r²SCAN the least direct gap is only 0.21 eV, under our limit of 0.7 eV, below which a response of third order depends strongly on the gap, and may not be converged. So the lines' areas, the permittivity and any longitudinal frequency are unsettled, and nothing that rests on them counts as a value.", "By the unsettled areas, the line of largest area, at 358 cm⁻¹ and of symmetry A1g, has an efficiency of 36456004 × 10⁻⁹ per cm and steradian, and 54% of the area of all the lines. Together, they have 67570910 × 10⁻⁹ per cm and steradian.", "In the vibration at 358 cm⁻¹, with the largest move of an atom taken as 0.1 Å, the first-order changes of length include +0.10 Å for Ti–O (2.10 Å long) and −0.14 to +0.14 Å for Ti–Ti (2.75 to 2.97 Å long).", "With a least direct gap of only 0.21 eV in r²SCAN, the Raman strengths are rough, and in our test a gap of 1.2 eV gave ZnO the wrong strongest line. They grow fast as a gap narrows, so any error in the gap shows in them, and a laser of 2.33 eV that is near the real gap, or above it, gives other strengths, by resonance.", "A separate calculation of its harmonic spectrum, by frozen waves, found no imaginary mode at its own wavevectors."]}, "run_times": {"this_property": ["r²SCAN DFPT Γ-point phonons with their ground state (9 atoms, 7×7×7 k-mesh): 17 s on 16 vCPUs (AMD EPYC).", "r²SCAN DFPT Raman tensors and χ⁽²⁾ with their ground state (9 atoms, 4×4×4 k-mesh, 8×8×8 k-mesh for the density and further k-points of its own for the field's response): 3.9 min on 16 vCPUs (AMD EPYC).", "Together these used 66 vCPU-minutes."]}}